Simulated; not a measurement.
{"formula": "NaHgAlCl4", "space_group": "P2_1/m", "property": "spin–orbit splittings at the band edges", "method": {"name": "r²SCAN with spin–orbit coupling", "program": "dft", "known_error": "In our tests on 11 semiconductors with no atom heavier than tellurium, r²SCAN's split-off energies were typically 5% under the measured ones (in Carrier and Wei, arXiv:cond-mat/0403409), while its gaps are usually too narrow, and its spin splittings have had only one test against measurement (Sakano et al., arXiv:1205.3005)."}, "notes": ["The bands, and so the gap, were made self-consistent with spin–orbit coupling, with no atom moved.", "The crystal has an inversion, which with time reversal keeps every level twofold, so no band's spins are split.", "Coordinates of k are in the reciprocal axes of the conventional cell.", "The remaining notes are on the crystal's structure and ground state.", "The gap of a halide in r²SCAN+rVV10 is typically 25 to 35% too narrow, by our tests."], "caution": "The crystal's structure or ground state is in some doubt; see the notes after the results.", "values": {"r²SCAN_gap_without_the_coupling_eV": 3.9, "r²SCAN_gap_with_the_coupling_eV": 3.86, "valence_top_at": "Γ", "conduction_bottom_at": "zone-boundary point k = (0, 0, 0.5)", "valence_spin_splitting_meV": 0, "valence_spin_splitting_coefficient_α_eV_Å": 0, "conduction_spin_splitting_meV": 0, "conduction_spin_splitting_coefficient_α_eV_Å": 0}, "structure": {"cell": {"a": 6.728, "b": 6.779, "c": 9.069, "beta": 100.81}, "sites": [["Na", "2e", 0.1903, 0.25, 0.4369], ["Hg", "2e", 0.8789, 0.25, 0.9564], ["Al", "2e", 0.6637, 0.25, 0.3367], ["Cl", "2e", 0.3799, 0.25, 0.1872], ["Cl", "2e", 0.6092, 0.25, 0.5641], ["Cl", "4f", 0.149, 0.499, 0.6875]], "relaxed_in": "r²SCAN+rVV10", "starting_structure": "a calculated one from the Alexandria database"}, "ground_state": {"method": "r²SCAN+rVV10", "program": "dft", "energy_above_hull_meV_per_atom": 78, "magnetic_order": "none"}, "notes_on_the_results": {"notes": ["Without the coupling, neither edge is a threefold level that lies clear of the other bands, so no split-off energy is given.", "The remaining notes are on the crystal's structure and ground state.", "The crystal's relaxation moved far from the starting structure."]}, "run_times": {"this_property": ["r²SCAN single point, 2 runs (14 atoms): 11 s (24 k-points) and 26 s (96 k-points) on 4 vCPUs (Intel Xeon).", "r²SCAN single point with band energies, 2 runs (14 atoms, 24 k-points): 5 s (bands at 35 k-points) and 15 s (bands at 81 k-points) on 16 vCPUs.", "r²SCAN+SOC single point with band energies (14 atoms, 24 k-points, with a search for the band edges over many further k-points): 14 s on 16 vCPUs (Intel Xeon).", "Together these used 12 vCPU-minutes."]}}